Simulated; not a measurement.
{"formula": "CuCoS4", "space_group": "P2_1/c", "property": "plasma frequency and Fermi velocity", "method": {"name": "r²SCAN", "program": "The DFT code and BoltzTraP2 26.3.1", "known_error": "In our tests on 28 metals, its plasma frequencies missed the measured ones by 13% in the median and were mostly too high, most of all in the magnets Fe and FeSn, at 1.7 and 2.6 times the measured."}, "notes": ["BoltzTraP2 interpolated the bands from 329 irreducible k-points. The sums over the Fermi surface are at 300 K, without spin–orbit coupling. The plasma frequency is Drude's, unscreened. All electrons are taken to have one mean free path λ, which isn't calculated. Correlations that make electrons heavier are left out.", "These are the figures of the magnetic order that is given, and can change much with that order.", "The remaining notes are on the crystal's structure and ground state.", "Without a U, r²SCAN can turn an insulating sulfide or selenide with moments into a metal, as r²SCAN did GaV₄S₈ in our tests, though most such metals had no gap in HSE06 either.", "r²SCAN can give a metal moments that are too large, or that the real one lacks, and can choose the wrong order."], "caution": "The crystal's structure or ground state is in some doubt; see the notes after the results.", "structure": {"cell": {"a": 5.747, "b": 5.586, "c": 5.602, "beta": 91.03}, "sites": [["Cu", "2a", 0, 0, 0], ["Co", "2d", 0.5, 0, 0.5], ["S", "4e", 0.1129, 0.0987, 0.3998], ["S", "4e", 0.4083, 0.6153, 0.3843]], "relaxed_in": "r²SCAN", "starting_structure": "a calculated one from the Materials Project"}, "values": {"plasma_frequency_eV": 2.77, "rms_fermi_velocity_1e5_m_per_s": 3.62, "resistivity_times_mean_free_path_1e-16_ohm_m2": 26.1, "lowest_plasma_frequency_eV": 2.62, "highest_plasma_frequency_eV": 2.92, "resistivity_times_mean_free_path_along_best_axis_1e-16_ohm_m2": 23.8, "resistivity_times_mean_free_path_along_worst_axis_1e-16_ohm_m2": 29.6, "spin_polarisation_of_current_percent": 51}, "ground_state": {"method": "r²SCAN", "program": "dft", "energy_above_hull_meV_per_atom": 35, "magnetic_order": "ferromagnetic", "kind_of_order_is_decided_in_this_method": false}, "notes_on_the_results": {"notes": ["The plasma frequency is 2.92 eV at 12° from the normal to the ab plane, 2.78 along b and 2.62 at 12° from a, with a root mean square of 2.77.", "The resistivity times λ is 23.8 × 10⁻¹⁶ Ω m² at 5° from the normal to the ab plane, 25.5 along b and 29.6 at 5° from a, with a harmonic mean of 26.1.", "The mean plasma frequency is 2.41 eV for the majority spin and 1.38 eV for the minority spin, which add in squares. In these sums the two spins have 0.27 and 0.07 states per eV and atom, with root-mean-square velocities of 3.52 and 4.00 × 10⁵ m/s. With one relaxation time, the current's spin polarisation is 51%, in favour of the majority spin.", "The remaining notes are on the crystal's structure and ground state.", "The magnetic order is undecided, since the lowest states are too close to rank with confidence."]}, "run_times": {"this_property": ["r²SCAN single point with band energies, 3 runs (12 atoms, 576 k-points, spin-polarised): from 27 s (bands at 116 k-points) to 35 s (bands at 320 k-points) on 16 vCPUs (AMD EPYC), summing to 93 s.", "BoltzTraP2, band interpolation and Boltzmann transport, 2 runs (12 atoms, 9 bands): 4 s (116 irreducible k-points) and 4 s (329 irreducible k-points) on 4 vCPUs (AMD EPYC).", "Together these used 25 vCPU-minutes."]}}